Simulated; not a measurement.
{"property": "capture of carriers at a defect's level", "host": "Hf₀.₅Zr₀.₅O₂ in hafnia's polar orthorhombic form, with Hf and Zr in alternate (001) planes", "formula": "HfZrO4", "space_group": "Pc", "defect": "Mg on a site of Hf next to N on a site of O", "symbol": "Mg_Hf–N_O", "level": "(+2/+1)", "lies_on": "site 2 of O's 4 kinds (2 Hf and 1 Zr at a mean 2.11 Å in the crystal)", "method": "Every value is calculated by DFT, and not measured, in our plane-wave PAW DFT code. Each is under its method's name: the screened hybrid HSE06; DD-r²SCAN, which is r²SCAN with a share of 1/ε∞ = 0.205 of unscreened exact exchange; the middle-range hybrid HISS; or plain r²SCAN, whose gap is too narrow. The cell has 144 sites, on r²SCAN's lattice, with one mean-value k-point and smooth cutoffs centred on 510 eV (HSE06 and HISS) and 540 eV (DD-r²SCAN and r²SCAN). Each charge's start came from a search of many sites, shapes and spins in r²SCAN and HSE06, on an earlier build. HSE06 relaxed those starts. To find two states that a downhill path joins, one charge's structure is then given the other charge and relaxed. Each method relaxed both states at those spins, and followed each along the line through the minima, with closed shells kept unpolarised. Lower electronic states were searched for at both minima's structures, and not at the other points. The points take a looser SCF tolerance than the default, which moved a test's energy by under 0.2 meV. Where the carrier leaves its orbital on the defect, the difference of the two curves is extended as a straight line. Levels have Kumagai and Oba's correction (Phys. Rev. B 89, 195205), and count from that method's own band edges. The ions beyond the cell are added, as a second vibration that a point charge displaces, to the relaxation energies, Huang–Rhys factors, light, barriers and cross-sections. Cross-sections follow Alkauskas, Yan and Van de Walle (Phys. Rev. B 90, 075202), on each method's anharmonic curves. All take HSE06's electron–phonon coupling with the bands within 26 meV of the edge, uncorrected for the cell's charge, and a point charge's Sommerfeld factor at HSE06's harmonic mean mass. That analysis is by our own code. There is no spin–orbit coupling, dispersion term, vibrational entropy or narrowing of the gap by vibrations.", "lab_check": {"result": "This kind missed most of the marks that were set before it was compared with measurements. Only its levels passed. The figures are HSE06's, mostly for Si, Ge and GaN, and no gate oxide or silicon nitride was checked.", "levels": "Passed in HSE06 and DD-r²SCAN, and missed in the other two. 55 of 57 were found, and missed by 0.13 eV on average (10% of the gap), and by up to 0.67. DD-r²SCAN's missed by 0.13, HISS's by 0.18 and r²SCAN's by 0.28. Differences within a host missed by 0.14 eV, which is 90% of their mean size, though those over 0.2 eV had the right sign in 93% of pairs. The only three in oxides (Ga₂O₃ and ZnO) were all about 0.4 eV too shallow (34 to 71% of their depth). HSE06's gaps of GaN and AlN are 8% too narrow, and the other hybrids' 5 to 16% too wide. Oxides' gaps may be further off.", "relaxation_energies": "Missed. 20 were too large by 0.17 eV on average (53% of the measured mean), as an offset and not a factor, and the other hybrids' were larger still. In GaN about 0.07 eV of that comes from how the measured ones are defined. Changes within a host were good to 28%, and those over 0.1 eV had the right sign in 96% of pairs. Ten phonon energies were 37% too low, largely as they leave out the ions beyond the cell.", "light": "Missed. All 16 energies were too low, by 0.45 eV on average (17%; DD-r²SCAN's missed by 12% and HISS's by 11%) and by up to 1.3 in ZnO, though changes over 0.2 eV within a host all had the right sign. Ten widths in GaN were within 11% on average, but their order was unreliable.", "cross_sections": "Missed badly. 30 of 44 got a value. The 16 that release under three times their relaxation energy were off by a median factor of 10, and by up to 10⁵. The other 14 were off by a median factor of about 6,000, and by up to 10¹⁰ or more, nearly all too low, as were all 7 at attractive centres.", "barriers": "Missed. The cross-sections' own had a value for only 11, which missed by 0.02 eV on average, or as much as their size. Of the 16 classical barriers on the curves, 8 were under 0.1 eV, and the rest were 0.12 to 2.3 eV. So a high barrier or a small cross-section here doesn't show that the real capture is slow."}, "known_error": "A random sample, of 69 levels of 25 defects, was repeated in HSE06 in a cell about twice as large, at one k-point. In gaps over 2 eV the levels moved by 0.3% of the gap on average, the relaxation energies by 1.5% of their mean and the barriers by 5% of theirs. In narrower gaps those were 1.3%, 7% and 27%, the last mostly in a few cases. Cross-sections typically moved under twofold, but at worst by over 10⁵ (in Ge). By the later, fuller set of those repeats, about one in nine distances between the minima, and one in seven Huang–Rhys factors, moved by 10% or more. Searching 26 crossings in all coordinates changed their barriers by about 20% of their mean, and lowered 5 by over 0.1 eV. In a small cell, VASP's HSE06 repeated 172 sums of the two relaxation energies to 0.3% of their mean in the wider gaps, and to 0.5% in the narrower. In one more it ended in another electronic state, and was 55% higher. A barrier that rests on an extended curve is rough. Searching 61 defects again, with three times the random moves, found a lower state at 7 of their 183 stable charges (4%).", "definitions": "Q is the mass-weighted distance along the straight line from the higher charge's minimum (x = 0) to the lower's (x = 1). A charge's relaxation energy is its energy at the other's structure above its own minimum. Its phonon energy is from the cell's curvature along Q about that minimum, and its Huang–Rhys factor counts the phonons in its relaxation. A barrier on the curves is the least classical energy at which the two states meet, with the carrier at its band's edge. Tunnelling or a crossing off the line can make a real activation energy far lower, and a repulsive centre's field adds to it. Marcus's is (released − λ)²/4λ, for the mean relaxation energy λ, where the two are within twofold. A capture is inverted if it releases more than the final charge's relaxation energy. Light's energies are vertical ones, between the level and that band's edge. They're given where they lie in the gap and both charges keep the carrier on the defect, and don't show that it glows. A width is at half height, for a Gaussian. It takes one vibration along the line for all those in the cell, and so is narrower than they would give wherever soft and stiff ones both take part. A cross-section is for direct capture by many phonons alone, into one final structure, and is the coefficient over √(3kT/m), with the density-of-states mass. It leaves out capture through excited or hydrogen-like states, other vibrations, Auger capture and light, so a real one can be far larger. The carrier is taken to be in its band, though many oxides trap holes by themselves. A host's atom between the sites, with an empty site beside it, has sometimes just swung aside by about 1 Å, with its bonds whole. A small v is a vacancy.", "notes_with_values_in_HSE06_unless_they_name_another_method": ["In this host HSE06 traps a hole with no defect, about 0.35 eV from its band's edge. So a defect binds one only by as much as its level is deeper than that.", "Some of these results are doubtful; see the notes after them."], "band_gap_eV": {"HSE06": 5.62, "DD-r²SCAN": 6.33, "HISS": 6.49, "r²SCAN": 4.47}, "level_above_valence_band_eV": {"HSE06": 4.65, "DD-r²SCAN": 4.99, "HISS": 5.31, "r²SCAN": 3.8}, "distance_between_the_minima_u½Å": {"HSE06": 3.14, "DD-r²SCAN": 3.21, "HISS": 3.21, "r²SCAN": 3.0}, "longest_move_of_an_atom_Å": {"HSE06": 0.16, "DD-r²SCAN": 0.16, "HISS": 0.16, "r²SCAN": 0.15}, "part_of_each_relaxation_energy_from_ions_beyond_the_cell_eV": 0.29, "states": [{"charge": 2, "net_spin_μB": 1, "structure_in_HSE06": "One N lies between the sites, with 2 O at 1.33 to 1.35 Å, 1 Mg at 2.30 Å and 1 Hf at 2.31 Å. One Mg lies 0.56 Å from a 7-fold site of Hf, with 6 O at 1.93 to 2.33 Å and 1 N at 2.30 Å. A 3-fold site of O is empty, 1.35 Å from the N and 2.56 Å from the Mg. Those two atoms are 2.30 Å apart. Of the host's other atoms, these have drawn apart: Hf–O from 2.14 to 2.88 Å.", "relaxation_energy_eV": {"HSE06": 1.09, "DD-r²SCAN": 1.14, "HISS": 1.2, "r²SCAN": 0.99}, "phonon_energy_meV": {"HSE06": 26, "DD-r²SCAN": 27, "HISS": 28, "r²SCAN": 26}, "Huang_Rhys_factor": {"HSE06": 34.0, "DD-r²SCAN": 36.0, "HISS": 36.0, "r²SCAN": 31.0}}, {"charge": 1, "net_spin_μB": 2, "structure_in_HSE06": "One N lies between the sites, with 2 O at 1.33 to 1.35 Å, 1 Mg at 2.28 Å, 1 Hf at 2.30 Å and 1 Zr at 2.91 Å. One Mg lies 0.57 Å from a 7-fold site of Hf, with 6 O at 1.93 to 2.38 Å and 1 N at 2.28 Å. A 3-fold site of O is empty, 1.50 Å from the N and 2.56 Å from the Mg. Those two atoms are 2.28 Å apart.", "relaxation_is_a_rough_one_from_an_extended_curve_in": "r²SCAN", "relaxation_energy_eV": {"HSE06": 0.84, "DD-r²SCAN": 0.92, "HISS": 0.99, "r²SCAN": 0.71}, "phonon_energy_meV": {"HSE06": 24, "DD-r²SCAN": 25, "HISS": 25, "r²SCAN": 23}, "Huang_Rhys_factor": {"HSE06": 26.0, "DD-r²SCAN": 30.0, "HISS": 31.0, "r²SCAN": 22.0}}], "electron_capture": {"reaction": "Mg_Hf–N_O(+2) + e⁻ → Mg_Hf–N_O(+1)", "centre": "attractive", "energy_released_eV": {"HSE06": 0.96, "DD-r²SCAN": 1.34, "HISS": 1.18, "r²SCAN": 0.66}, "barrier_rests_on_an_extended_curve_in": "HSE06, DD-r²SCAN, HISS and r²SCAN", "barrier_on_the_curves_eV": {"HSE06": 0.0, "DD-r²SCAN": 0.08, "HISS": 0.01, "r²SCAN": 0.0}, "Marcus's_barrier_eV": {"HSE06": 0.0, "DD-r²SCAN": 0.02, "HISS": 0.0, "r²SCAN": 0.01}, "emitted_light_eV": {"HSE06": 0.13, "DD-r²SCAN": 0.42, "HISS": 0.2}, "absorbed_light_that_frees_the_carrier_eV": {"HSE06": 2.06, "DD-r²SCAN": 2.49, "HISS": 2.38, "r²SCAN": 1.65}, "doubts_on_the_cross_section": "A value over 2.4e-14 cm² passes what s-wave scattering allows at 300 K, so it only shows that the capture is very fast.", "direct_multiphonon_cross_section_at_300_K_cm²": {"HSE06": 2e-13, "DD-r²SCAN": 4.2e-14, "HISS": 1.6e-13, "r²SCAN": 2.1e-13}, "its_range_among_the_hybrids_in_decades": 0.7, "in_HSE06": {"coupling_eV_per_u½Å": 0.019, "coupling_taken_at": "Mg_Hf–N_O(+1)", "Sommerfeld_factor_at_300_K": 18.0, "coefficient_at_300_K_cm³_per_s": 1.8e-06, "cross_section_cm²": {"150 K": 4.4e-13, "450 K": 1.2e-13}, "its_activation_energy_near_300_K_eV": -0.03}}, "hole_capture": {"reaction": "Mg_Hf–N_O(+1) + h⁺ → Mg_Hf–N_O(+2)", "centre": "repulsive", "energy_released_eV": {"HSE06": 4.65, "DD-r²SCAN": 4.99, "HISS": 5.31, "r²SCAN": 3.8}, "barrier_on_the_curves_eV": {"HSE06": "over 2.5", "DD-r²SCAN": "over 2.5", "HISS": "over 2.5"}, "Marcus's_barrier_eV": {"HSE06": "over 2.5", "DD-r²SCAN": "over 2.5", "HISS": "over 2.5", "r²SCAN": "over 2.5"}, "emitted_light_eV": {"HSE06": 3.56, "DD-r²SCAN": 3.84, "HISS": 4.12, "r²SCAN": 2.81}, "its_width_at_0_K_eV": {"HSE06": 0.51, "DD-r²SCAN": 0.51, "HISS": 0.52, "r²SCAN": 0.49}, "absorbed_light_that_frees_the_carrier_eV": {"HSE06": 5.49, "DD-r²SCAN": 5.91, "HISS": 6.3}, "doubts_on_the_cross_section": "In HSE06 the capture releases over three times its relaxation energy, where one vibration gives far too little, and other routes usually take over.", "direct_multiphonon_cross_section_at_300_K_cm²": {"HSE06": "under 1e-24", "DD-r²SCAN": "under 1e-24", "HISS": "under 1e-24", "r²SCAN": "under 1e-24"}, "in_HSE06": {"coupling_eV_per_u½Å": 0.0061, "coupling_taken_at": "Mg_Hf–N_O(+1)", "Sommerfeld_factor_at_300_K": 0.016}}, "agreement_between_methods": {"the_level_lies": {"in the gap's upper half": "HSE06, DD-r²SCAN, HISS and r²SCAN"}, "the_lower_barrier_on_the_curves_is": {"the electron's": "HSE06, DD-r²SCAN, HISS and r²SCAN"}, "the_electron's_capture_is": {"inverted": "HSE06, DD-r²SCAN and HISS", "not inverted": "r²SCAN"}, "the_hole's_capture_is": {"inverted": "HSE06, DD-r²SCAN, HISS and r²SCAN"}, "range_of_λ_among_the_hybrids_as_percent_of_its_mean": 12}, "atoms_in_HSE06": {"orbital_that_takes_the_carrier": "By Löwdin's projections at x = 0.5 and one k-point, which can make like atoms differ, it has 45% on Zr1 (mostly d), 18% on Hf1 (mostly d) and 7% on Zr3 (mostly d), and 4% on the half of the atoms that is furthest from the defect.", "columns": "atom | place at x = 0, in Å from the defect's middle | move to x = 1, in Å | moments at x = 0 and 1, in μB | Bader charges likewise", "nearest_atoms": ["N1 | 0.05 0.84 0.36 | -0.12 0.01 0.10 | 0.52 0.56 | 0.09 0.07", "Mg1 | -0.98 -1.20 0.17 | 0.01 -0.01 -0.01 | 0.02 0.03 | 1.76 1.76", "O1 | -1.04 0.81 -0.39 | -0.12 0.01 0.09 | 0.21 0.21 | -0.84 -0.85", "O2 | -0.25 0.47 1.62 | -0.08 0.00 0.11 | 0.14 0.15 | -0.87 -0.87", "O3 | -2.27 -1.72 1.51 | 0.00 0.01 0.00 | 0.00 0.00 | -1.43 -1.43", "O4 | 0.33 -1.93 -1.15 | -0.01 -0.05 0.02 | 0.00 0.01 | -1.45 -1.46", "O5 | -2.47 -1.74 -1.12 | 0.00 0.00 -0.01 | 0.00 0.00 | -1.41 -1.42", "O6 | 0.43 -2.03 1.47 | 0.00 0.01 0.01 | 0.00 0.00 | -1.42 -1.42", "Hf1 | 1.91 2.22 0.27 | -0.06 -0.12 -0.08 | 0.02 0.23 | 2.74 2.61", "Zr1 | 1.55 -0.79 -2.52 | -0.02 0.10 0.07 | 0.00 0.40 | 2.72 2.39", "O7 | 3.35 0.97 -0.58 | 0.14 0.04 0.00 | 0.00 0.04 | -1.39 -1.40", "O8 | 0.44 3.11 1.51 | 0.00 -0.01 -0.01 | 0.01 0.02 | -1.38 -1.37", "O9 | 0.30 2.99 -1.08 | -0.05 0.04 0.02 | 0.00 0.02 | -1.39 -1.40", "Zr2 | -1.20 2.15 2.78 | -0.01 0.02 0.02 | 0.02 0.03 | 2.75 2.73", "Zr3 | -1.05 2.04 -2.44 | 0.02 -0.01 0.03 | 0.01 0.07 | 2.73 2.71", "Hf2 | -3.55 2.07 0.29 | 0.01 -0.01 0.00 | 0.01 0.01 | 2.76 2.76", "O10 | 0.45 -2.06 -3.70 | -0.02 0.02 0.02 | 0.00 0.01 | -1.37 -1.38", "O11 | 3.09 3.42 1.46 | -0.01 -0.04 -0.03 | 0.00 0.01 | -1.37 -1.38", "O12 | 3.08 -1.69 -3.67 | 0.03 0.00 0.02 | 0.00 0.01 | -1.38 -1.38"]}, "curves_in_HSE06": {"columns": "x | Q in u½Å | the cell's energy in eV above its own minimum, of Mg_Hf–N_O(+2) | of Mg_Hf–N_O(+1). Brackets mark a point that the curve leaves out, as one charge's electrons are changing their state there or before it, and a dash one that wasn't obtained.", "points": ["-1.72 | -5.41 | 2.609 | –", "-1.28 | -4.01 | 1.407 | –", "-0.84 | -2.65 | 0.606 | –", "-0.41 | -1.30 | 0.143 | (0.819)", "0.00 | 0.00 | 0.000 | (0.553)", "0.25 | 0.78 | 0.051 | 0.343", "0.50 | 1.57 | 0.204 | 0.161", "0.75 | 2.35 | 0.456 | 0.042", "1.00 | 3.14 | 0.806 | 0.000", "1.46 | 4.59 | 1.704 | 0.151", "1.92 | 6.01 | 2.897 | 0.609", "2.38 | 7.46 | 4.412 | 1.406", "2.86 | 8.97 | 6.295 | 2.605"]}, "host_crystal": {"primitive_cell_Å": ["0.0000 5.0511 0.0000", "-0.0077 0.0000 5.0781", "5.2654 0.0000 -0.0080"], "supercell_matrix": [[-2, 1, -1], [1, -2, -1], [-1, -2, 1]], "nearest_image_Å": 12.5, "means_over_directions_in_r²SCAN": {"optical_permittivity": 4.88, "static_permittivity": 23.6, "mean_longitudinal_optical_phonon_meV": 83}, "masses_of_one_band_and_valley_in_HSE06": {"electron": {"density_of_states": 1.8, "harmonic_mean": 1.8}, "hole": {"density_of_states": 2.5, "harmonic_mean": 1.7}}}, "notes_on_the_results": {"notes_with_values_in_HSE06_unless_they_name_another_method": ["In Mg_Hf–N_O(+2), N has left its site.", "This Mg_Hf–N_O(+1) lies 2.16 eV above the lowest that was found at that charge, and so is metastable. The level between the two charges' lowest states is at 2.50 eV from the valence band's edge.", "In Mg_Hf–N_O(+1), N has left its site.", "Mg_Hf–N_O(+1) is never the lowest charge (a negative U), by at least 0.19 eV: +2 and 0 are equal at 2.31 eV from the valence band's edge.", "At its own structure Mg_Hf–N_O(+1) has a lower electronic state than the one whose values are given: by 0.84 eV in HSE06 (net spin 0 μB) and 1.01 eV in r²SCAN (net spin 0 μB).", "At the other charge's structure Mg_Hf–N_O(+1) has a lower electronic state than the one whose values are given: by 1.56 eV in HSE06 (net spin 0 μB), 1.57 eV in DD-r²SCAN (net spin 0 μB) and 1.67 eV in HISS (net spin 0 μB).", "In HSE06 the curves leave out one or more points at or between the minima, from where the energy or slope breaks from their trend, so barriers beyond that are less sure."]}, "run_times": ["HSE06 relaxation and search for lower electronic states in our DFT code, 4 runs (144 atoms): 29 to 59 s each on one H100.", "HSE06 in our DFT code: both charges' relaxations, the points of both curves, and the searches for lower electronic states (144 atoms): 269 s on one H100.", "HSE06 relaxation of the perfect supercell, and band edges in the primitive cell, in our DFT code (144 atoms): 24 s on one H200.", "HSE06 electron–phonon couplings with the band edges in our DFT code (144 atoms): 188 s on one H100.", "DD-r²SCAN in our DFT code: both charges' relaxations, the points of both curves, and the searches for lower electronic states (144 atoms): 310 s on one H100.", "DD-r²SCAN relaxation of the perfect supercell, and band edges in the primitive cell, in our DFT code (144 atoms): 24 s on one H200.", "HISS in our DFT code: both charges' relaxations, the points of both curves, and the searches for lower electronic states (144 atoms): 327 s on one H100.", "HISS relaxation of the perfect supercell, and band edges in the primitive cell, in our DFT code (144 atoms): 34 s on one H200.", "r²SCAN in our DFT code: both charges' relaxations, the points of both curves, and the searches for lower electronic states (144 atoms): 1,261 s on 32 vCPUs (Intel Xeon 6975P-C).", "r²SCAN relaxation of the perfect supercell, and band edges in the primitive cell, in our DFT code (144 atoms): 17 s on 32 vCPUs (AMD EPYC)."]}